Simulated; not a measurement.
{"formula": "La2TiPt3Si4", "space_group": "P-4m2", "property": "relaxed structure and formation energy", "method": {"name": "r²SCAN", "program": "dft", "known_error": "On alloys and other crystals with few anions or none in our tests, it missed measured formation enthalpies by 0.05 eV per atom and volumes by 1.5% on average. Its competing phases and elements may have used any of our builds. Put on one zero, their energies agreed within 0.13 meV per atom in nine of ten, but about one magnetic run in fifty ended in another state."}, "notes": ["A learned potential took the relaxation's first steps, and DFT finished it. No distortion of lower symmetry was looked for, except any that an order of spins or orbitals brings, so the crystal may be unstable against one.", "The values with spin–orbit coupling rest on a further run, with no atom moved. All the others leave it out.", "The hull is built from a list of measured and predicted phases of these elements, in the same method. Most of those were relaxed by a learned potential and then loosely by DFT, which in a few left the potential's cell as it was.", "In our tests the cohesive energies of 22 transition metals missed by 0.4 eV per atom on average, and a compound carries its elements' errors in proportion.", "The states at the Fermi level are averaged over about 0.1 eV.", "A label such as Pt1 counts that element's sites, in the structure's order.", "Our list of phases has no other structure of this formula, so none was compared."], "structure": {"cell": {"a": 4.241, "c": 10.357}, "sites": [["La", "2g", 0, 0.5, 0.2591], ["Ti", "1a", 0, 0, 0], ["Pt", "1b", 0.5, 0.5, 0], ["Pt", "2g", 0, 0.5, 0.6163], ["Si", "1c", 0.5, 0.5, 0.5], ["Si", "1d", 0, 0, 0.5], ["Si", "2g", 0, 0.5, 0.8603]], "relaxed_in": "r²SCAN", "before_relaxation": {"source": "a calculated one from the Alexandria database", "space_group": "P-4m2", "cell": {"a": 4.249, "c": 10.387}, "sites": [["La", "2g", 0, 0.5, 0.2584], ["Ti", "1a", 0, 0, 0], ["Pt", "1b", 0.5, 0.5, 0], ["Pt", "2g", 0, 0.5, 0.6173], ["Si", "1c", 0.5, 0.5, 0.5], ["Si", "1d", 0, 0, 0.5], ["Si", "2g", 0, 0.5, 0.8602]]}}, "values": {"formation_energy_eV_per_atom": -1.123, "energy_above_hull_meV_per_atom": 12, "cohesive_energy_eV_per_atom": 5.95, "band_gap_eV": 0.0, "states_at_fermi_level_per_eV_per_atom": 0.37, "unenhanced_sommerfeld_coefficient_mJ_per_K2_per_mol_of_atoms": 0.88, "density_g_per_cm3": 9.12, "volume_Å3_per_atom": 18.63, "magnetic_order": "none", "formation_energy_with_spin_orbit_eV_per_atom": -1.12, "band_gap_with_spin_orbit_eV": 0.0, "states_at_fermi_level_with_spin_orbit_per_eV_per_atom": 0.41, "dimensions_of_bonding": 3, "is_polar": false, "nearest_neighbours_Å": {"Pt–Si": 2.44, "Ti–Si": 2.57, "La–Si": 3.24}, "neighbours": {"La": "8 Si (4 at 3.24 and 4 at 3.27 Å), 6 Pt (4 at 3.26 and 2 at 3.42 Å) and 2 Ti at 3.42 Å", "Ti": "4 Si at 2.57 Å, 4 Pt at 3.00 Å and 4 La at 3.42 Å", "Pt1": "4 Si at 2.57 Å, 4 Ti at 3.00 Å and 4 La at 3.42 Å", "Pt2": "5 Si (4 at 2.44 and 1 at 2.53 Å) and 4 La at 3.26 Å", "Si1 and Si2": "4 Pt at 2.44 Å, 4 Si at 3.00 Å and 4 La at 3.27 Å", "Si3": "3 Pt (1 at 2.53 and 2 at 2.57 Å), 2 Ti at 2.57 Å and 4 La at 3.24 Å"}, "shortest_distances_of_other_pairs_Å": {"Pt–Pt": 3.85}, "lowest_mixture_of_other_formulas": [{"formula": "La2PtSi3", "space_group": "P6/mmm", "share_of_atoms": 0.3, "formation_energy_eV_per_atom": -1.102, "structure_is_from": "our own calculations"}, {"formula": "TiPtSi", "space_group": "Pnma", "share_of_atoms": 0.3, "formation_energy_eV_per_atom": -1.069, "structure_is_from": "the Materials Project"}, {"formula": "LaPt2Si2", "space_group": "P4/nmm", "share_of_atoms": 0.25, "formation_energy_eV_per_atom": -1.189, "structure_is_from": "the Materials Project"}, {"formula": "LaPtSi", "space_group": "I4_1md", "share_of_atoms": 0.15, "formation_energy_eV_per_atom": -1.249, "structure_is_from": "the Materials Project"}], "energy_above_that_mixture_meV_per_atom": 12}, "notes_on_the_results": {"notes": ["The formation energy is relative to double hcp La, ω-Ti (lower in r²SCAN than its usual form), fcc Pt and diamond Si.", "No lower state came from starting with parallel or opposed spins."]}, "run_times": {"relaxation_and_ground_state": ["The learned potential PET-MAD, first guess at the structure, which DFT may not use (10 atoms): 10 s on 4 vCPUs (AMD EPYC).", "r²SCAN single point, 8 runs (10 atoms): from 10 s (196 k-points, light settings) to 26 s (486 k-points) on 4 vCPUs (AMD EPYC), summing to 2.3 min.", "r²SCAN single point, 3 runs (20 atoms, spin-polarised, light settings): from 15 s (100 k-points) to 23 s (128 k-points) on 16 vCPUs (AMD EPYC), summing to 60 s.", "r²SCAN relaxation (10 atoms, 196 k-points, 4 steps): 23 s on 4 vCPUs (AMD EPYC).", "r²SCAN single point with band energies (10 atoms, 256 k-points, bands at 126 k-points): 13 s on 16 vCPUs (AMD EPYC).", "r²SCAN single point with density of states (10 atoms, 147 k-points, 1,176-point k-mesh for the density of states): 23 s on 4 vCPUs (AMD EPYC).", "r²SCAN+SOC single point with density of states (10 atoms, 147 k-points, 1,176-point k-mesh for the density of states): 30 s on 16 vCPUs (AMD EPYC).", "Together these used 40 vCPU-minutes."]}}